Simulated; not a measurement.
{"formula": "Rb3BeH5", "space_group": "I4/mcm", "property": "spin–orbit splittings at the band edges", "method": {"name": "r²SCAN with spin–orbit coupling", "program": "dft", "known_error": "In our tests on 11 semiconductors with no atom heavier than tellurium, r²SCAN's split-off energies were typically 5% under the measured ones (in Carrier and Wei, arXiv:cond-mat/0403409), while its gaps are usually too narrow, and its spin splittings have had only one test against measurement (Sakano et al., arXiv:1205.3005)."}, "notes": ["The bands, and so the gap, were made self-consistent with spin–orbit coupling, with no atom moved.", "The crystal has an inversion, which with time reversal keeps every level twofold, so no band's spins are split.", "Coordinates of k are in the reciprocal axes of the conventional cell.", "The remaining notes are on the crystal's structure and ground state.", "The gap in r²SCAN is typically 20 to 30% too narrow, by our tests."], "values": {"r²SCAN_gap_without_the_coupling_eV": 3.85, "r²SCAN_gap_with_the_coupling_eV": 3.85, "valence_top_at": "Γ", "conduction_bottom_at": "near k = (0.19, 0, 0)", "valence_spin_splitting_meV": 0, "valence_spin_splitting_coefficient_α_eV_Å": 0, "conduction_spin_splitting_meV": 0, "conduction_spin_splitting_coefficient_α_eV_Å": 0}, "structure": {"cell": {"a": 7.688, "c": 11.185}, "sites": [["Rb", "4a", 0, 0, 0.25], ["Rb", "8h", 0.1769, 0.6769, 0], ["Be", "4b", 0, 0.5, 0.25], ["H", "4c", 0, 0, 0], ["H", "16l", 0.1098, 0.6098, 0.3267]], "relaxed_in": "r²SCAN", "starting_structure": "a calculated one from the Alexandria database"}, "ground_state": {"method": "r²SCAN", "program": "dft", "energy_above_hull_meV_per_atom": 8, "magnetic_order": "none"}, "notes_on_the_results": {"notes": ["Without the coupling, neither edge is a threefold level that lies clear of the other bands, so no split-off energy is given."]}, "run_times": {"this_property": ["r²SCAN+SOC single point with band energies (18 atoms, 3×3×3 k-mesh, with a search for the band edges over many further k-points): 7 s on 16 vCPUs (Intel Xeon)."]}}